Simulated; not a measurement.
{"formula": "TaNbMoRh", "space_group": "P4mm", "property": "orbital make-up of the electronic states", "method": {"name": "r²SCAN, with Löwdin's projections of the states", "program": "our DFT code", "known_error": "In our tests on 61 crystals, our DFT code and VASP agreed within 0.05 eV on a centre and 1 point on a share nine times in ten, but another choice of orbitals often changes a share by 10 to 60% of itself, and typically moves a centre by 0.1 eV, or by 0.3 for an early metal's d and 0.7 for a metal's p."}, "notes": ["Our DFT code projects the states on free atoms' orbitals, made orthogonal by Löwdin's method, and our own script averages over energy, so counts and shares are approximate.", "A shell's centre is the mean energy of the middle 80% of its filled states, over all its element's atoms, and its marks are the means around their 10% and 90% points. Its count includes its share of the bonds, so a formally empty shell has one too.", "Energies are from the Fermi level, and states are counted down to −12 eV, or −17 for Ta 5d, Nb 4d and Mo 4d. A shell may have gaps between its marks, so its centre is a mean and needn't be a level. Weight in a distant band can pull a mark far out, and the centre too.", "Densities of states are of both spins, and are converged to about 5%, except beside narrow peaks and in dips. Those at the Fermi level are averaged over about 0.1 eV, so beside a steep edge they take in its tail.", "The rest of the states lies in shells that aren't named, such as most elements' outer s, or in no orbital, as between the atoms. Most metals' empty p shells aren't projected on, so their neighbours' counts and shares take in part of that weight.", "These states are calculated without spin–orbit coupling, which would split Ta 5d."], "values": {"filled_shells": {"Ta 5d": {"electrons_per_atom": 3.8, "centre_eV": -2.99, "lower_mark_eV": -5.0, "upper_mark_eV": -0.9}, "Nb 4d": {"electrons_per_atom": 4.1, "centre_eV": -2.81, "lower_mark_eV": -4.8, "upper_mark_eV": -0.8}, "Mo 4d": {"electrons_per_atom": 5.3, "centre_eV": -2.51, "lower_mark_eV": -4.5, "upper_mark_eV": -0.9}, "Rh 4d": {"electrons_per_atom": 8.2, "centre_eV": -3.46, "lower_mark_eV": -5.0, "upper_mark_eV": -1.3}}, "states_at_the_fermi_level_per_eV_per_atom": 0.74, "mean_states_per_eV_per_atom_in_ranges_from_the_fermi_level": {"−1.5 to 0 eV": 0.67, "−0.3 to 0 eV": 0.68, "0 to 0.3 eV": 0.74, "0 to 1.5 eV": 0.91}, "shares_at_the_fermi_level_percent": {"Nb 4d": 30, "Rh 4d": 24, "Ta 5d": 21, "Mo 4d": 10, "the rest": 14}, "states_at_the_fermi_level_per_eV_per_atom_of_its_element": {"Ta 5d": 0.63, "Nb 4d": 0.89, "Mo 4d": 0.3, "Rh 4d": 0.72}}, "structure": {"cell": {"a": 3.217, "c": 6.299}, "sites": [["Ta", "1a", 0, 0, 0], ["Nb", "1a", 0, 0, 0.4901], ["Mo", "1b", 0.5, 0.5, 0.2463], ["Rh", "1b", 0.5, 0.5, 0.75]], "relaxed_in": "r²SCAN", "starting_structure": "a calculated one from the Alexandria database"}, "ground_state": {"method": "r²SCAN", "program": "our DFT code", "energy_above_hull_meV_per_atom": 33, "magnetic_order": "none"}, "notes_on_the_results": {"notes": ["Within 1.5 eV of the Fermi level the density of states, per eV and atom and averaged over about 0.1 eV, is highest (1.08) at the lower end of that range. Within 1.5 eV of the Fermi level it is lowest (0.33) at −0.40 eV."]}, "run_times": {"this_property": ["Our DFT code, r²SCAN single point with density of states (4 atoms, 726 k-points, 4,400-point k-mesh for the density of states): 32 s on 4 vCPUs (AMD EPYC)."]}}